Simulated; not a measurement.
{"formula": "YScTeO6", "space_group": "P-31c", "property": "refractive index and optical absorption", "method": {"name": "r²SCAN by independent particles, moved to HSE06's gap, without excitons, local fields, phonons or spin–orbit coupling", "program": "dft", "known_error": "In our tests on 54 crystals with direct gaps over 1.2 eV, it missed the refractive index measured below the gap by 3% on average, while Abbe numbers were about a quarter too high, and absorption near the edge was often only half the measured."}, "notes": ["If p, d or f levels of Te form a band edge, spin–orbit coupling mixes them, which can brighten a weak or forbidden transition, though not one that parity forbids.", "The remaining notes are on the crystal's structure and ground state.", "The gap in r²SCAN is typically 20 to 30% too narrow, by our tests."], "values": {"refractive_index_at_long_wavelengths": 1.88, "electronic_permittivity": 3.55, "refractive_index_at_589_nm": 1.91, "refractive_index_at_589_nm_by_polarisation": {"across c": 1.94, "along c": 1.86}, "birefringence_at_long_wavelengths": 0.073, "birefringence_at_589_nm": 0.078, "abbe_number": 45, "onset_of_direct_absorption_at_1_per_μm_eV": 5.52, "onset_above_band_gap_eV": 0.17, "onset_of_direct_absorption_at_10_per_μm_eV": 5.88, "direct_absorption_at_589_nm_per_μm": 0, "efficiency_of_an_ideal_solar_cell_0.5_μm_thick_by_direct_absorption_percent": 0.0}, "structure": {"cell": {"a": 5.288, "c": 9.586}, "sites": [["Y", "2b", 0, 0, 0], ["Sc", "2c", "1/3", "2/3", 0.25], ["Te", "2d", "2/3", "1/3", 0.25], ["O", "12i", 0.0255, 0.3697, 0.6379]], "relaxed_in": "r²SCAN", "starting_structure": "a calculated one from the Alexandria database"}, "ground_state": {"method": "r²SCAN", "program": "dft", "energy_above_hull_meV_per_atom": 33, "magnetic_order": "none"}, "notes_on_the_results": {"notes": ["Every transition is moved up by 1.21 eV, which makes the least direct gap 5.35 eV, as in HSE06. That is also its band gap.", "The transition across r²SCAN's least direct gap, at M, is weak: its Kane energy 2|p|²/m is 0.05 eV, as a mean over polarisations (0.04 across c and 0.06 along c). The first transition at that point whose mean Kane energy is 1 eV or more lies 2.83 eV higher.", "The polarisations' onsets lie close together: their spread, from where one reaches 1 per μm to where all do, is 0.03 eV.", "Up to 12 eV, the mean ε₂, smoothed, has peaks of 2.3 at 6.6 eV, 3.8 at 8.5 eV, 4.6 at 9.2 eV and 6.9 at 10.6 eV.", "The onsets share the error of HSE06's gap. In our tests on crystals other than halides to which it gave 4 to 6 eV, HSE06 missed 14 measured band gaps by 0.4 eV on average, nearly always too narrow, and 28 edges of absorption by as much, either way."]}, "run_times": {"this_property": ["HSE06 single point (18 atoms, 32 k-points): 15 s on 16 vCPUs (AMD EPYC).", "r²SCAN single point with independent-particle optics, 2 runs (18 atoms, 75 k-points): 13 s (1 k-point for the optics, 51 empty bands) and 4.7 min (72 empty bands) on 4 vCPUs (AMD EPYC).", "Together these used 24 vCPU-minutes."]}}